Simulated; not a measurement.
{"formula": "Sr4RhBi", "space_group": "C2/c", "property": "plasma frequency and Fermi velocity", "method": {"name": "r²SCAN", "program": "The DFT code and BoltzTraP2 26.3.1", "known_error": "In our tests on 28 metals, its plasma frequencies missed the measured ones by 13% in the median and were mostly too high, most of all in the magnets Fe and FeSn, at 1.7 and 2.6 times the measured."}, "notes": ["BoltzTraP2 interpolated the bands from 1048 irreducible k-points. The sums over the Fermi surface are at 300 K, without spin–orbit coupling. The plasma frequency is Drude's, unscreened. All electrons are taken to have one mean free path λ, which isn't calculated. Correlations that make electrons heavier are left out.", "These are the figures of the magnetic order that is given, and can change much with that order.", "The remaining notes are on the crystal's structure and ground state.", "r²SCAN can give a metal moments that are too large, or that the real one lacks, and can choose the wrong order."], "values": {"plasma_frequency_eV": 1.74, "rms_fermi_velocity_1e5_m_per_s": 3.41, "resistivity_times_mean_free_path_1e-16_ohm_m2": 59.9, "lowest_plasma_frequency_eV": 1.3, "highest_plasma_frequency_eV": 2.13, "resistivity_times_mean_free_path_along_best_axis_1e-16_ohm_m2": 42.7, "resistivity_times_mean_free_path_along_worst_axis_1e-16_ohm_m2": 96.1, "spin_polarisation_of_current_percent": 21}, "structure": {"cell": {"a": 10.038, "b": 14.82, "c": 6.963, "beta": 120.41}, "sites": [["Sr", "8f", 0.1149, 0.17, 0.0822], ["Sr", "8f", 0.2223, 0.4408, 0.304], ["Rh", "4e", 0, 0.0003, 0.25], ["Bi", "4e", 0, 0.6332, 0.25]], "relaxed_in": "r²SCAN", "starting_structure": "a calculated one from the Alexandria database"}, "ground_state": {"method": "r²SCAN", "program": "dft", "energy_above_hull_meV_per_atom": 53, "magnetic_order": "ferromagnetic", "kind_of_order_is_decided_in_this_method": false}, "notes_on_the_results": {"notes": ["The plasma frequency is 2.13 eV at 3° from c, 1.68 at 3° from the normal to the bc plane and 1.30 along b, with a root mean square of 1.74.", "The resistivity times λ is 42.7 × 10⁻¹⁶ Ω m² at 4° from c, 61.3 at 4° from the normal to the bc plane and 96.1 along b, with a harmonic mean of 59.9.", "The mean plasma frequency is 1.35 eV for the majority spin and 1.09 eV for the minority spin, which add in squares. In these sums the two spins have 0.17 and 0.20 states per eV and atom, with root-mean-square velocities of 3.95 and 2.90 × 10⁵ m/s. With one relaxation time, the current's spin polarisation is 21%, in favour of the majority spin."]}, "run_times": {"this_property": ["r²SCAN single point with band energies, 8 runs (12 atoms, 224 k-points, spin-polarised): from 56 s (bands at 53 k-points) to 1.8 min (bands at 320 k-points) on 16 vCPUs (AMD EPYC), summing to 11 min.", "BoltzTraP2, band interpolation and Boltzmann transport, 4 runs (12 atoms, 10 bands): from 3 s (53 irreducible k-points) to 7 s (1,048 irreducible k-points) on 4 vCPUs (AMD EPYC), summing to 17 s.", "Together these used 3.0 vCPU-hours."]}}